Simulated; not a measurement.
{"formula": "AgBiSe2", "space_group": "R-3m", "property": "point defect", "of": {"defect": "Se on Bi's site"}, "method": {"name": "r²SCAN supercell at one k-point, searched from several starting structures in PBEsol, corrected for its size, and set against HSE06's band edges", "program": "VASP 6.6.1, with our DFT code for the band edges and the permittivity, and pydefect 0.10.1 for the correction"}, "notes": ["Charges from +1 to −1 were calculated, in a supercell of 48 atoms whose images lie 10.9 Å apart. There, at one mean-value k-point, away from Γ, VASP relaxed twelve defect structures with PBEsol, and then, with r²SCAN, the best at each charge that the defect held. A relaxation stops, often at its first step in the second functional, once it is predicted to gain under 4 meV more in the first or 8 meV in the second, and that gain is counted. One that runs out of steps may have up to 50 meV left. The size correction (after Kumagai and Oba) uses a static permittivity of 41 to 105 by axis.", "Only the nearest neighbours are listed, so longer bonds may be left out.", "The remaining notes are on the crystal's structure and ground state.", "A measured crystal that otherwise matches it is reported with a distortion to a lower symmetry, which the calculated one lacks.", "r²SCAN puts Cu's and Ag's filled d levels too high, so such a compound's gap is typically 0.6 to 1.1 eV too narrow, and can close.", "With spin–orbit coupling a gap in r²SCAN is usually too narrow, so it needn't be nearer the real one than the gap without."], "caution": "The crystal's structure or ground state is in some doubt; see the notes after the results.", "structure": {"cell": {"a": 4.171, "c": 19.801}, "sites": [["Ag", "3a", 0, 0, 0], ["Bi", "3b", 0, 0, 0.5], ["Se", "6c", 0, 0, 0.2538]], "relaxed_in": "r²SCAN", "starting_structure": "a measured one from the Crystallography Open Database"}, "values": {"host_band_gap_eV": 0.72, "stable_charges": [1, -1], "transition_levels": [{"charges": "+1/-1", "above_valence_band_eV": 0.31, "below_conduction_band_eV": 0.42}], "formation_energy_with_fermi_level_at_valence_band_top_eV": {"+1": 0.81, "0": 1.38, "-1": 1.43}, "formation_energy_with_fermi_level_in_mid_gap_eV": 1.07, "growth_for_these_energies": {"favours_the_defect": "most", "chemical_potentials_from_elements_at_0_K_eV": {"Se": -0.04, "Bi": -1.02}, "in_equilibrium_with": ["solid AgSe₂ (structure by analogy)", "solid Bi₂Se₃ from the Materials Project"]}, "opposite_growth": {"chemical_potentials_from_elements_at_0_K_eV": {"Se": -0.42, "Bi": -0.45}, "in_equilibrium_with": ["elemental Ag", "solid Bi₂Se₃ from the Materials Project"], "adds_to_formation_energy_eV": 0.96}}, "ground_state": {"method": "r²SCAN", "program": "our DFT code", "energy_above_hull_meV_per_atom": 0, "magnetic_order": "none"}, "notes_on_the_results": {"notes": ["Aligned by the mean electrostatic potential, HSE06's valence-band top lies 0.24 eV below r²SCAN's, and its conduction-band bottom level with r²SCAN's, whose gap is 0.48 eV with the supercell's settings. These values leave out spin–orbit coupling, which narrows the ground state's gap by 0.28 eV. Unless it is said below, a deep level stays put while those edges move, so its depth changes by that edge's shift.", "The level (+1/−1) takes more than one electron at once (negative U), and there the charge 0 lies 0.26 eV higher.", "At a charge of +1, it has 5 Se at 2.38 to 3.03 Å, where Bi had 6 Se at 2.96 Å (of which 1 Se is now 3.33 Å away). At a charge of −1, it has 4 Se at 2.65 to 2.77 Å, where Bi had 6 Se at 2.96 Å (of which 2 Se are now 3.43 Å away).", "At a charge of 0 the defect can capture a hole from the valence-band top, which frees 0.57 eV. Its luminescence isn't settled, since with the atoms held the charge of +1 didn't stay on the defect, so these numbers are only for information. The atoms then move, by 9.8 amu^½ Å in mass-weighted distance, and give 0.29 eV to phonons, so the emission peaks at 0.28 eV. Of that relaxation, 0.03 eV is the correction for the cell's size, mostly for the ions' polarisation beyond it. The motion and its forces are only those within the cell. By the forces that set off that motion, the phonons' mean energy is 6 meV, and so the Huang–Rhys factor is 50. That makes the band 0.10 eV wide at half its height in the cold, and 0.29 eV at 300 K. The two states' parabolas cross 0.07 eV up, which is the classical barrier to capture without light. Any error in HSE06's gap passes into these energies. This capture is at the level (+1/0), 0.57 eV above the valence-band top and 0.16 eV below the conduction-band bottom. That isn't among the levels above, since the state at a charge of 0 misses being stable by 0.26 eV where it comes nearest. In that state, with one unpaired electron and 59% of the atoms' spin on three Se, it has 4 Se at 2.65 to 2.78 Å, where Bi had 6 Se at 2.96 Å (of which 2 Se are now 3.26 Å away).", "The remaining notes are on the crystal's structure and ground state.", "The crystal's relaxation began in space group P-3m1 with 12 atoms in the primitive cell, and ended within 0.03 Å of the higher symmetry of space group R-3m.", "Learned potentials relaxed some other structures of this formula and put them higher, and DFT didn't calculate them, so one may still be lower."], "on_the_method": {"known_error": "This sort of defect wasn't checked systematically, but donors' levels deeper than 0.1 eV were 0.4 eV from measured ones on average, and anion vacancies' 0.6 eV; formation energies were 0.5 eV off for Schottky and Frenkel pairs, nearly all in halides, and a like calculation of neutral oxygen vacancies was 0.8 eV off."}}, "run_times": {"this_property": ["Our DFT code, HSE06 single point with band energies (4 atoms, 196 k-points, bands at 7 k-points): 80 s on 16 vCPUs (AMD EPYC).", "Our DFT code, HSE06 single point (4 atoms, 196 k-points): 23 s on 16 vCPUs (AMD EPYC).", "Our DFT code, r²SCAN single point with band energies (4 atoms, 196 k-points, bands at 4 k-points): 7 s on 4 vCPUs (AMD EPYC).", "Our DFT code, r²SCAN DFPT Γ-point phonons, permittivity and Born charges with their ground state (4 atoms, 256 k-points, 1,372-point k-mesh for the density and further k-points of its own for the field's response): 53 s on 16 vCPUs (AMD EPYC).", "pydefect, finite-size charge corrections, 12 runs: 2 to 3 s each on 4 vCPUs, summing to 33 s.", "Its runs, timed or not, include those on the perfect crystal, and any on an element, but not those behind its hull of competing phases."]}}